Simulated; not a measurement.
{"formula": "C20H14I2N4O2", "space_group": "P-1", "property": "refractive index and optical absorption", "method": {"name": "r²SCAN+rVV10 by independent particles, moved to HSE06's gap, without excitons, local fields, phonons or spin–orbit coupling", "program": "dft", "known_error": "In our tests on three crystals of molecules or rare-gas atoms the refractive index was 6 to 9% too high, partly because their relaxed cells are denser than the measured ones."}, "notes": ["Local fields, which are strong in a molecule or a molecular ion, would lower the index most along its bonds, and can halve the birefringence, though they hardly changed a carbonate's. If p, d or f levels of I form a band edge, spin–orbit coupling mixes them, which can brighten a weak or forbidden transition, though not one that parity forbids, and can shrink the spread between polarisations.", "The onsets rest on HSE06's gap, which is too narrow in such crystals, and leave out excitons, which lower a real edge and so take back much of that error, or reverse it. In our two tests, that gap lay 0.3 and 0.4 eV above the measured edge of absorption.", "The remaining notes are on the crystal's structure and ground state.", "In a crystal of molecules, the gap in r²SCAN+rVV10 was typically 35 to 45% narrower than by G₀W₀ in our tests.", "With spin–orbit coupling a gap in r²SCAN+rVV10 is usually too narrow, so it needn't be nearer the real one than the gap without."], "structure": {"cell": {"a": 5.224, "b": 8.311, "c": 11.634, "alpha": 77.99, "beta": 79.19, "gamma": 85.05}, "sites": [["C", "2i", 0.0005, 0.0331, 0.057], ["C", "2i", 0.097, 0.9544, 0.4894], ["C", "2i", 0.2789, 0.5733, 0.884], ["C", "2i", 0.2902, 0.8702, 0.7767], ["C", "2i", 0.3068, 0.8561, 0.4637], ["C", "2i", 0.3614, 0.3478, 0.2715], ["C", "2i", 0.3766, 0.6171, 0.1723], ["C", "2i", 0.3896, 0.4145, 0.9003], ["C", "2i", 0.4041, 0.6959, 0.7966], ["C", "2i", 0.4987, 0.767, 0.4367], ["H", "2i", 0.0968, 0.604, 0.9389], ["H", "2i", 0.1048, 0.8764, 0.7451], ["H", "2i", 0.2567, 0.2564, 0.3411], ["H", "2i", 0.2849, 0.7405, 0.1639], ["H", "2i", 0.3008, 0.3155, 0.9683], ["H", "2i", 0.3935, 0.9561, 0.9215], ["H", "2i", 0.4228, 0.9498, 0.7096], ["O", "2i", 0.2068, 0.0528, 0.0886], ["N", "2i", 0.2387, 0.9348, 0.8862], ["N", "2i", 0.2543, 0.5009, 0.2566], ["I", "2i", 0.1851, 0.3629, 0.6246]], "relaxed_in": "r²SCAN+rVV10", "starting_structure": "a measured one from the Crystallography Open Database"}, "values": {"refractive_index_at_long_wavelengths": 1.96, "electronic_permittivity": 4.04, "refractive_index_at_589_nm": 2.08, "refractive_index_at_589_nm_by_polarisation": {"at 30° from c": 1.62, "at 46° from b": 1.78, "at 43° from a": 2.85}, "birefringence_at_long_wavelengths": 0.964, "birefringence_at_589_nm": 1.23, "abbe_number": 9.4, "onset_of_direct_absorption_at_1_per_μm_eV": 3.45, "onset_above_band_gap_eV": 0.28, "onset_of_direct_absorption_at_10_per_μm_eV": 3.52, "direct_absorption_at_589_nm_per_μm": 0, "efficiency_of_an_ideal_solar_cell_0.5_μm_thick_by_direct_absorption_percent": 1.5}, "ground_state": {"method": "r²SCAN+rVV10", "program": "dft", "energy_above_hull_meV_per_atom": 408, "magnetic_order": "none"}, "notes_on_the_results": {"notes": ["Every transition is moved up by 0.80 eV, which makes the least direct gap 3.29 eV, as in HSE06. The band gap in HSE06 is 3.17 eV, and without phonons nothing is absorbed between the two.", "The transition across r²SCAN+rVV10's least direct gap, at Γ, is forbidden or nearly so: its Kane energy 2|p|²/m is under 0.01 eV. The first transition at that point whose mean Kane energy is 1 eV or more lies 0.32 eV higher.", "Some polarisation reaches 1 per μm at 3.43 eV, and at 3.68 eV all of them do, a spread of 0.24 eV. The first polarisation lies at 39° from a and the last at 13° from c, 87° apart.", "Up to 10 eV, the mean ε₂, smoothed by 0.1 eV, has peaks of 11 at 3.7 eV, 2.8 at 6.0 eV and 3.0 at 7.0 eV.", "The mean indices, the absorption, its onsets and the efficiency are from n and k averaged over the three principal polarisations, whose permittivities are the eigenvalues of the complex tensor. The electronic permittivity is the mean of those eigenvalues in the static limit, and so needn't be the mean index squared.", "Sunlight (AM1.5G) offers 1.1 mA/cm² above the band gap of 3.17 eV, of which a film 500 nm thick on a mirror, with no reflection at its front, absorbs 0.6 by direct transitions. With only the radiative loss of a perfect absorber with that gap, a film's efficiency would be 1.5%.", "Spin–orbit coupling, which is left out, narrows the band gap by 0.14 eV, but hardly changes the least direct one.", "The remaining notes are on the crystal's structure and ground state.", "Its volume ends 7% smaller than in the measured structure from which it began. The calculation leaves out thermal and zero-point expansion."]}, "run_times": {"this_property": ["HSE06 single point with band energies (42 atoms, 24 k-points, bands at 4 k-points): 63 s on 32 vCPUs (Intel Xeon).", "r²SCAN+rVV10 single point with independent-particle optics (42 atoms, 36 k-points, 191 bands, k·p interpolation between the k-points): 56 s on 16 vCPUs (Intel Xeon).", "r²SCAN+rVV10 single point with independent-particle optics (42 atoms, 36 k-points, 1 k-point for the optics, 57 empty bands): 43 s on 16 vCPUs (Intel Xeon).", "Together these used 60 vCPU-minutes."]}}